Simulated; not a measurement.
{"title": "A matched pair for the selective deposition of HfO₂: Hf(NO₃)₄, with no inhibitor, on oxidised TiN and on SiO₂", "precursor": "Hf(NO₃)₄ [tetrakis(nitrato)hafnium]", "series": ["Selective deposition: Hf(NO₃)₄ [tetrakis(nitrato)hafnium], with no inhibitor, on two surfaces. The first is each member in turn, and the second is amorphous SiO₂ with 4.1 OH per nm²", "Selective deposition: each precursor, with no inhibitor, on two surfaces. The first is TiN(111), with a full layer of O in the places of the next N, and H on one O in three, and the second is amorphous SiO₂ with 4.1 OH per nm²"], "method": "Plane-wave PAW DFT, on periodic slabs. Learned potentials quenched any glass and proposed the poses and paths, and r²SCAN+rVV10 refined the lowest, so it gives the structures, bond lengths and charges. The other functionals' energies are single points on those structures, with hybrids only where the slab has a gap. A lower pose or path may exist, and only a few sorts of first reaction were searched.", "known_errors": "Such calculations failed our test of whether they predict a measured selectivity. A kinetic rule, which we fixed beforehand, turned their energies into a call of growth on one surface, on the other, or with no selectivity. It was right for 22 of 50 published cases (44%), where always saying “no selectivity” is right for 25. Of the 25 selective cases it got 6 and had 3 backwards, and it called 9 of the other 25 selective. Where all the functionals agreed it was right for 19 of 38. On 24 further cases it got 11, as does that same guess. This tests the slabs, the energies and that rule together, and says nothing of any one energy's accuracy. The simpler comparisons of rates that are given here weren't tested themselves, and neither they nor the methods' agreement should be read as a forecast of whether or where a film grows. Each surface is one small, ideal patch, which is taken to stay as it is. A rate is that of the most reactive site that was found, however scarce, so a face with few such sites can seem as reactive as one with many. Steps, grain boundaries, dirt, later reactions, the precursor's decomposition in the gas and the growth of nuclei are left out, so a ratio of first steps' rates isn't a film's selectivity. This method's transition states missed our check against measurements: r²SCAN+rVV10 put 18 of 19, mostly of small molecules on silicon and metals, lower against the gas than experiments do, and was off by 0.38 eV on average (76% of their mean size, or 3.7 decades in a rate at 250 °C), and rev-vdW-DF2 by 0.30 eV (59%). A second check judged r²SCAN+rVV10's mean errors by pass marks that we fixed beforehand. Its measurements are mostly of small molecules, and its desorptions mostly of weakly bound ones, near 200 K. The 55 free-energy barriers to desorption from metals were 22% off, mostly too high, which passes, but is no better than guessing one value for all (rev-vdW-DF2 was 30% off, mostly too low, and misses). Without Au and Ag r²SCAN+rVV10's error is 32%, which would miss. The 31 on bare oxides and graphite were 18% off, which passes (rev-vdW-DF2 was 29% off, and misses). The 20 prefactors of desorption were 1.5 decades off, mostly too high, which only just passes, but is no better than guessing one value for all. The 16 free-energy barriers to a first reaction on metals were 26% off, mostly too low, which misses (rev-vdW-DF2 was 26% off, mostly too low, and misses). The 14 free-energy barriers to a layer's decomposition on metals were 51% off, mostly too high, which misses, and is no better than guessing one value for all (rev-vdW-DF2 was 50% off, and misses). The worst was four times too high, in a perfect layer that left its fragments no free site, and 3 more layers gave no value. The 10 chances that a precursor reacts at a collision were 4.2 decades off, too high in 8, which misses, and is no better than guessing one value for all (rev-vdW-DF2 was 4.0 decades off, too high in 8, and misses). About half of those references are our estimates from the dose that saturates a face, whereas the calculation is for its best site. The 12 chances that H₂ or CH₄ reacts at a collision with a metal were 1.6 decades off, too high in 12, which passes (rev-vdW-DF2 was 1.0 decades off, too high in 10, and passes). The 43 full layers' densities were 27% off, which misses. On metals the outcome was right for 42 of 43 molecules that react on heating, and 18 of 27 that leave whole, which misses. Another 5 of its slowest cases hadn't ended. No rate was checked for a precursor of Mo, Ru or Hf, on a native oxide, or for any precursor on a layer. Our oxidised TiN ends in a closed, ordered layer, in which each O is bonded to three Ti, with no terminal OH or open Ti. In r²SCAN+rVV10 at 250 °C, eight inhibitors reacted 3 to 26 decades more slowly on it than on our amorphous TiO₂, so a real, disordered oxide on TiN may be far more reactive. The SiO₂ slab isn't in its lowest form. The values here count from the slab as it was prepared, unless they say otherwise.", "definitions": "Energies are electronic ones, in eV, with no zero-point term. A binding energy, a top and a reaction energy count from the surface and the molecule apart, and are negative where they lie lower. A reaction's top is its highest saddle, or what stands in for one, and its products may lie higher still. Its barrier is that top above the whole molecule's bound state, as it's given. No barrier was searched between that state and the gas or a path's start, so the desorption barrier is taken as the binding's size. A reaction's values are those of the site where its path was followed, and its product may lie lower at another. A table of the fastest reaction's rates takes each method's own fastest at each temperature. A star marks what is bound to the surface, and ·H a molecule or ligand that has taken up a hydrogen.", "rates": {"about": "Rates are by transition-state theory, from each named method's energies on r²SCAN+rVV10's structures, with a value for each temperature. The spread is the range of the methods' logarithms. rev-vdW-DF2 and optB88-vdW are close kin, so their agreement shows little. Gases are ideal, with their translation, rigid rotation, symmetry number and spin. Calculated vibrations are r²SCAN+rVV10's harmonic ones, of the whole molecule and of the surface's light atoms that it engages. A small imaginary one counts as real, and any under 50 cm⁻¹ is raised to that. Every site is taken to cover 0.2 nm², to match the calculated one, to ignore its neighbours and to trap each molecule that strikes it while it's empty. Desorption follows from that by detailed balance. “At once” marks a constant over kT/h, about 10¹³ s⁻¹, where this theory fails and no spread is given. A reaction's rate is how fast an unreacted site is converted for good, if that were its only reaction. A product can fall back until its by-product leaves, or until a further step uses it up, which is assumed to take a second. Only the time that a site spends unreacted is counted, so a rate can exceed that step's. The rate includes the wait for a molecule, so it can't exceed the collisions, and methods that all reach that limit may still differ on the barrier. Tunnelling, other conformers and a weakly bound molecule's free gliding are left out, so the spread isn't the whole error. These are single steps on an ideal face, and not rates of growth.", "celsius": [150, 250, 350], "pressures_Pa": {"precursor": 10}}, "surfaces": {"oxidised TiN": {"is": "TiN(111), with a full layer of O in the places of the next N, and H on one O in three", "note": "The full, ordered layer is an idealised ending.", "work_function_eV": {"r²SCAN+rVV10": 3.53}}, "SiO₂": {"is": "amorphous SiO₂ with 4.1 OH per nm²", "note": "This is one patch of 1.5 nm² of one glass, whose sites differ from each other and from other patches'. It has strained small rings, and hollows about 5 Å deep.", "slab's_band_edges_from_the_vacuum_eV": {"r²SCAN+rVV10": {"highest_filled": -8.15, "lowest_empty": -1.93}, "HSE06-D3(BJ)": {"highest_filled": -9.09, "lowest_empty": -1.75}}}}, "precursor_on_the_clean_surfaces": {"oxidised TiN": {"cell": "0.93 nm², 112 atoms before the gas, 3×3 k-points and 540 eV", "doubts": ["Some of these results are doubtful; see the notes after them."], "whole_molecule": {"held_by": "1 bond between its O and the face's Ti, 1 bond between its N and the face's Ti, 3 hydrogen bonds between its O and the face's H and 1 hydrogen bond between its N and the face's H", "shortest_distances_Å": {"its O to the face's Ti": 1.9, "its N to the face's Ti": 2.03, "its O to the face's H": 1.66}, "its_most_stretched_bond": "N–O, by 16%", "bader_charge_of_the_bound_molecule_e": -1.22, "binding_energy_eV": {"r²SCAN+rVV10": -1.91, "rev-vdW-DF2": -1.5, "optB88-vdW": -1.99, "spread": "0.49 eV (26%)"}, "vibrations": "calculated", "desorption": {"log10_prefactor_per_second_at_250_C": 20.2, "log10_rate_constant_per_second": {"r²SCAN+rVV10": [-2.1, 2.2, 5.0], "rev-vdW-DF2": [2.8, 6.2, 8.4], "optB88-vdW": [-3.1, 1.4, 4.4], "spread": [5.9, 4.8, 4.0]}}}, "fastest_reaction_by_r²SCAN+rVV10_at_250_C": {"equation": "O–H* + Hf(NO₃)₄ → O–Hf(NO₃)₃* + HNO₃", "doubts": ["Some of these results are doubtful; see the notes after them."], "sort": "exchange of its NO₃ with the face's O–H", "lengths_at_its_top_Å": {"O–H, parting": 2.25, "H–O, forming": 0.98, "Hf–O, forming": 2.1}, "barrier_eV": {"r²SCAN+rVV10": 1.24, "rev-vdW-DF2": 1.18, "optB88-vdW": 1.31, "spread": "0.13 eV (10%)"}, "top_eV": {"r²SCAN+rVV10": -0.67, "rev-vdW-DF2": -0.32, "optB88-vdW": -0.68, "spread": "0.36 eV (54%)"}, "reaction_energy_with_the_by_product_in_the_gas_eV": {"r²SCAN+rVV10": -0.86, "rev-vdW-DF2": -0.71, "optB88-vdW": -0.92, "spread": "0.21 eV (24%)"}, "desorption_barrier_of_the_by_product_eV": {"r²SCAN+rVV10": 0.67, "rev-vdW-DF2": 0.55, "optB88-vdW": 0.67, "spread": "0.12 eV (18%)"}, "vibrations": "calculated", "log10_prefactor_per_second_at_250_C": 13.7, "notes_on_the_results": {"doubts": ["Another proposed path, which might be lower, came to nothing in DFT.", "A path with a saddle 0.25 eV lower was passed over, for its poorer product or its other stages."]}}, "log10_rate_of_the_fastest_reaction_per_site_per_second": {"r²SCAN+rVV10": [-1.8, 1.1, 2.1], "rev-vdW-DF2": [-1.1, -0.3, -0.7], "optB88-vdW": [-2.6, 0.5, 2.1], "spread": [1.5, 1.4, 2.8]}, "notes_on_the_results": {"doubts": ["The face has rearranged under the bound molecule, in that 3 of its Ti–N bonds parted. The binding includes that, and no barrier to it was searched for."]}}, "SiO₂": {"cell": "1.45 nm², 101 atoms before the gas, 1×1 k-points and 540 eV", "whole_molecule": {"held_by": "1 bond between its Hf and the face's O and 2 hydrogen bonds between its O and the face's H", "shortest_distances_Å": {"its Hf to the face's O": 2.3, "its O to the face's H": 1.88}, "its_most_stretched_bond": "Hf–O, by 8%", "bader_charge_of_the_bound_molecule_e": -0.08, "binding_energy_eV": {"r²SCAN+rVV10": -1.58, "rev-vdW-DF2": -1.32, "optB88-vdW": -1.7, "HSE06-D3(BJ)": -1.44, "ωB97M-V": -1.6, "spread": "0.38 eV (24%)"}, "vibrations": "calculated", "desorption": {"log10_prefactor_per_second_at_250_C": 20.7, "log10_rate_constant_per_second": {"r²SCAN+rVV10": [3.1, 6.4, 8.7], "rev-vdW-DF2": [6.2, 9.0, 10.8], "optB88-vdW": [1.6, 5.3, 7.7], "HSE06-D3(BJ)": [4.7, 7.8, 9.8], "ωB97M-V": [2.8, 6.3, 8.6], "spread": [4.6, 3.7, 3.1]}}}, "fastest_reaction_by_r²SCAN+rVV10_at_250_C": {"equation": "O–H* + Hf(NO₃)₄ → O–Hf(NO₃)₃* + HNO₃", "sort": "exchange of its NO₃ with the face's O–H", "lengths_at_its_top_Å": {"O–H, parting": 0.97, "H–O, forming": 2.13, "Hf–O, forming": 2.3}, "barrier_eV": {"r²SCAN+rVV10": 1.09, "rev-vdW-DF2": 1.07, "optB88-vdW": 1.18, "HSE06-D3(BJ)": 1.09, "ωB97M-V": 1.05, "spread": "0.13 eV (12%)"}, "top_eV": {"r²SCAN+rVV10": -0.49, "rev-vdW-DF2": -0.25, "optB88-vdW": -0.52, "HSE06-D3(BJ)": -0.35, "ωB97M-V": -0.55, "spread": "0.30 eV (61%)"}, "reaction_energy_with_the_by_product_in_the_gas_eV": {"r²SCAN+rVV10": -0.33, "rev-vdW-DF2": -0.19, "optB88-vdW": -0.35, "HSE06-D3(BJ)": -0.32, "ωB97M-V": -0.33, "spread": "0.16 eV (48%)"}, "the_same_with_the_product_settled_to_a_lower_form_which_the_rates_do_not_use_eV": {"r²SCAN+rVV10": -0.5, "rev-vdW-DF2": -0.39, "optB88-vdW": -0.57, "HSE06-D3(BJ)": -0.51, "ωB97M-V": -0.5, "spread": "0.18 eV (36%)"}, "desorption_barrier_of_the_by_product_eV": {"r²SCAN+rVV10": 0.69, "rev-vdW-DF2": 0.54, "optB88-vdW": 0.64, "HSE06-D3(BJ)": 0.54, "ωB97M-V": 0.65, "spread": "0.15 eV (22%)"}, "vibrations": "calculated", "log10_prefactor_per_second_at_250_C": 14.6}, "log10_rate_of_the_fastest_reaction_per_site_per_second": {"r²SCAN+rVV10": [1.3, 1.4, 0.9], "rev-vdW-DF2": [-0.6, -0.9, -1.2], "optB88-vdW": [0.1, 1.6, 1.0], "HSE06-D3(BJ)": [0.6, 0.1, -0.3], "ωB97M-V": [1.8, 2.0, 1.3], "spread": [2.4, 2.9, 2.5]}}}, "comparison": {"about": "These are calculated steps on ideal slabs, and no forecast of whether or where a film grows, even where the methods agree. A rule that we built on such steps called 22 of 50 published cases of selective deposition rightly (44%), where always saying “no selectivity” gets 25. What follows comes from the same states as the rates above. The precursor's uptake is how often an empty site gains it for at least a second. Where the bound molecule stays that long, every collision is assumed to count, less any that a calculated saddle before that state turns back. Otherwise it's the collisions times the chance of its likeliest reaction that leaves its central atom there. It has a range where a product can fall back or carry that atom off, or where the whole molecule, if it ignored its neighbours, would fill most sites but leaves within a second, as the further step that uses that state up takes a second or no time. Where r²SCAN+rVV10 has a by-product leave within that second, its calculated exit is the further step, and gives no range.", "log10_of_the_precursor's_uptake_on_oxidised TiN_over_that_on_SiO₂": {"r²SCAN+rVV10": ["0.0 to 1.8", "1.6 to 2.6", 1.3], "rev-vdW-DF2": ["0.8 to 4.7", 0.6, 0.5], "optB88-vdW": ["0.0 to 1.5", 1.5, 1.2], "spread": [3.2, 2.0, 0.8]}, "at_250_C": "By r²SCAN+rVV10, on oxidised TiN the precursor is taken up by reacting (O–H* + Hf(NO₃)₄ → O–Hf(NO₃)₃* + HNO₃), at about 10^3 s⁻¹, or at about 10^4 s⁻¹ if the whole molecule, which fills most sites but leaves within a second, is used up at once. On oxidised TiN that uptake is an empty site's, but most sites hold the whole molecule, and so react at about 10^1 s⁻¹. On oxidised TiN that reaction may have an easier way than the one that is given, so the rate may be too low. On SiO₂ the precursor is taken up by reacting (O–H* + Hf(NO₃)₄ → O–Hf(NO₃)₃* + HNO₃), at about 10^1 s⁻¹. Its calculated uptake is at least tenfold faster on oxidised TiN by r²SCAN+rVV10 and optB88-vdW, but within tenfold on the two by rev-vdW-DF2. It's over 1 s⁻¹ on both by r²SCAN+rVV10 and optB88-vdW."}, "run_times": {"about": "Measured hours of all the calculations that this pair draws on, most of which other records share. A card is a GPU.", "programs": ["dft", "dft", "PET-MAD-S 1.6.0", "simple-dftd3 1.7"], "r²SCAN+rVV10": {"core_hours": 673.61, "card_hours": 0.17}, "rev-vdW-DF2": {"core_hours": 30.08}, "optB88-vdW": {"core_hours": 23.13}, "HSE06-D3(BJ)": {"core_hours": 1.03, "card_hours": 0.04}, "ωB97M-V": {"core_hours": 9.36, "card_hours": 0.1}, "searches, and other runs": {"core_hours": 93.8, "card_hours": 0.08}}}